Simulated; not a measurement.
{"formula": "Ba5Ga5Sb", "space_group": "P-6m2", "property": "relaxed structure and formation energy", "method": {"name": "r²SCAN", "program": "dft", "known_error": "On alloys and other crystals with few anions or none in our tests, it missed measured formation enthalpies by 0.05 eV per atom and volumes by 1.5% on average. Its competing phases and elements may have used any of our builds. Put on one zero, their energies agreed within 0.13 meV per atom in nine of ten, but about one magnetic run in fifty ended in another state."}, "notes": ["A learned potential took the relaxation's first steps, and DFT finished it. No distortion of lower symmetry was looked for, except any that an order of spins or orbitals brings, so the crystal may be unstable against one.", "The values with spin–orbit coupling rest on a further run, with no atom moved. All the others leave it out.", "The hull is built from a list of measured and predicted phases of these elements, in the same method. Most of those were relaxed by a learned potential and then loosely by DFT, which in a few left the potential's cell as it was.", "The states at the Fermi level are averaged over about 0.1 eV.", "A label such as Ba1 counts that element's sites, in the structure's order.", "The formation energy is relative to bcc Ba, α-Ga and rhombohedral Sb.", "Our list of phases has no other structure of this formula, so none was compared."], "values": {"formation_energy_eV_per_atom": -0.699, "energy_above_hull_meV_per_atom": 16, "cohesive_energy_eV_per_atom": 3.15, "band_gap_eV": 0.0, "states_at_fermi_level_per_eV_per_atom": 0.23, "unenhanced_sommerfeld_coefficient_mJ_per_K2_per_mol_of_atoms": 0.53, "density_g_per_cm3": 5.65, "volume_Å3_per_atom": 30.9, "magnetic_order": "none", "formation_energy_with_spin_orbit_eV_per_atom": -0.699, "band_gap_with_spin_orbit_eV": 0.0, "states_at_fermi_level_with_spin_orbit_per_eV_per_atom": 0.23, "dimensions_of_bonding": 3, "is_polar": false, "nearest_neighbours_Å": {"Ga–Ga": 2.68, "Ba–Ga": 3.46, "Ba–Sb": 3.46}, "neighbours": {"Ba1": "3 Sb at 3.46 Å, 2 Ga at 3.56 Å and 6 Ba at 4.20 Å", "Ba2": "9 Ga (3 at 3.46 and 6 at 3.54 Å), 1 Sb at 3.59 Å and 4 Ba (3 at 3.66 and 1 at 3.76 Å)", "Ba3": "6 Ga (3 at 3.47 and 3 at 3.65 Å), 6 Ba (3 at 3.66 and 3 at 4.20 Å) and 3 Sb at 4.20 Å", "Ga1": "3 Ga at 2.68 Å and 7 Ba (3 at 3.46, 1 at 3.56 and 3 at 3.65 Å)", "Ga2": "6 Ga (2 at 2.68, 2 at 2.74 and 2 at 3.25 Å) and 6 Ba (2 at 3.47 and 4 at 3.54 Å) [distorted icosahedron]", "Sb": "11 Ba (3 at 3.46, 2 at 3.59 and 6 at 4.20 Å)"}, "lowest_mixture_of_other_formulas": [{"formula": "Ba5Ga6", "space_group": "P6_3/mcm", "share_of_atoms": 0.417, "formation_energy_eV_per_atom": -0.515, "structure_is_from": "the Materials Project"}, {"formula": "BaGa2", "space_group": "P6/mmm", "share_of_atoms": 0.341, "formation_energy_eV_per_atom": -0.577, "structure_is_from": "the Materials Project"}, {"formula": "Ba5Sb3", "space_group": "P6_3/mcm", "share_of_atoms": 0.242, "formation_energy_eV_per_atom": -1.255, "structure_is_from": "the Materials Project"}], "energy_above_that_mixture_meV_per_atom": 16}, "structure": {"cell": {"a": 5.991, "c": 10.937}, "sites": [["Ba", "1a", 0, 0, 0], ["Ba", "2h", "1/3", "2/3", 0.3283], ["Ba", "2i", "2/3", "1/3", 0.2177], ["Ga", "2g", 0, 0, 0.3251], ["Ga", "3k", 0.8192, 0.1808, 0.5], ["Sb", "1c", "1/3", "2/3", 0]], "relaxed_in": "r²SCAN", "before_relaxation": {"source": "a calculated one, made by putting other elements into a structure from the Materials Project or the Crystallography Open Database and relaxing it with the learned potential PET-OMat", "space_group": "P-6m2", "cell": {"a": 6.062, "c": 10.989}, "sites": [["Ba", "1a", 0, 0, 0], ["Ba", "2h", "1/3", "2/3", 0.3299], ["Ba", "2i", "2/3", "1/3", 0.2128], ["Ga", "2g", 0, 0, 0.3192], ["Ga", "3k", 0.8221, 0.1779, 0.5], ["Sb", "1c", "1/3", "2/3", 0]]}}, "notes_on_the_results": {"notes": ["No moments survive from a start with parallel spins."]}, "run_times": {"relaxation_and_ground_state": ["The learned potential PET-MAD, first guess at the structure, which DFT may not use (11 atoms): 13 s on 4 vCPUs (AMD EPYC).", "r²SCAN single point, 4 runs (11 atoms): from 13 s (144 k-points, light settings) to 26 s (405 k-points) on 4 vCPUs (AMD EPYC), summing to 82 s.", "r²SCAN relaxation (11 atoms, 196 k-points, 5 steps): 13 s on 16 vCPUs (AMD EPYC).", "r²SCAN single point with band energies (11 atoms, 196 k-points, bands at 84 k-points): 17 s on 16 vCPUs (AMD EPYC).", "r²SCAN single point with density of states (11 atoms, 75 k-points, 600-point k-mesh for the density of states): 24 s on 4 vCPUs (AMD EPYC).", "r²SCAN+SOC single point with density of states (11 atoms, 75 k-points, 600-point k-mesh for the density of states): 32 s on 16 vCPUs (AMD EPYC).", "Together these used 24 vCPU-minutes."]}}